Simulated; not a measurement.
{"formula": "Hf3PdCu2Al3", "space_group": "P-62m", "property": "electric field gradients and quadrupole couplings", "method": {"name": "r²SCAN", "program": "our DFT code", "known_error": "In our tests on 74 crystals, 83 quadrupole couplings of various elements lay typically 10% from the measured ones, and within 25% four times in five, though small ones can be far off."}, "notes": ["The gradients are for atoms at rest. Vzz is the tensor's principal value of largest size. A coupling is the size of eQVzz/h, for the isotope's tabulated quadrupole moment Q (Stone, IAEA, INDC(NDS)-0833, 2021).", "Spin–orbit coupling is left out, which can move the gradients at and beside Hf. In our tests it moved some heavy elements' by next to nothing, and Bi's in Bi₂Se₃ by over half.", "The gradient at Pd is what is left of large parts that cancel. In our repeats of gradients over 0.3 × 10²¹ V/m² that passed our other checks, our DFT code's and VASP's sizes differed by over a quarter at 3 of 36 sites of Pd and 12 of 55 of Pt."], "caution": "Some of these results are doubtful; see the notes after them.", "values": {"sites": {"Hf": {"Vzz_1e21_V_per_m2": -19.2, "asymmetry": 0.34, "isotope": "177Hf", "quadrupole_coupling_size_MHz": 1564, "highest_NQR_line_MHz": 331}, "Pd": {"Vzz_1e21_V_per_m2": -5.51, "asymmetry": 0.0, "isotope": "105Pd", "quadrupole_coupling_size_MHz": 88.0, "highest_NQR_line_MHz": 26.4}, "Cu": {"Vzz_1e21_V_per_m2": -3.72, "asymmetry": 0.0, "Vzz_axis": "along c", "isotope": "63Cu", "quadrupole_coupling_size_MHz": 19.8, "highest_NQR_line_MHz": 9.9}, "Al": {"Vzz_1e21_V_per_m2": 0.55, "asymmetry": 0.93, "isotope": "27Al", "quadrupole_coupling_size_MHz": 1.96, "highest_NQR_line_MHz": 0.525}}}, "structure": {"cell": {"a": 6.51, "c": 4.038}, "sites": [["Hf", "3f", 0.4247, 0, 0], ["Pd", "1a", 0, 0, 0], ["Cu", "2d", "1/3", "2/3", 0.5], ["Al", "3g", 0.7501, 0, 0.5]], "relaxed_in": "r²SCAN", "starting_structure": "a calculated one from the Open Quantum Materials Database"}, "ground_state": {"method": "r²SCAN", "program": "our DFT code", "energy_above_hull_meV_per_atom": 0, "magnetic_order": "none"}, "notes_on_the_results": {"notes": ["By Löwdin's projections, Cu's d orbitals hold 9.61 electrons, and dxy + dx²−y² − (dxz + dyz)/2 − dz² is 0.00, with z along the axis of Vzz. These counts move charge from anions to cations, so they compare only between sites with like neighbours, and to about 0.03 electron. A positive imbalance makes Vzz more positive, but uneven p orbitals, which aren't counted, often outweigh it.", "At Hf, Pd and Al, a coarser mesh of k-points may change the gradient by up to a quarter, or by 0.04 × 10²¹ V/m² where it is small.", "Where the asymmetry is near 1, Vzz's sign and axis say little."]}, "run_times": {"this_property": ["Our DFT code, r²SCAN single point with electric field gradients (9 atoms, 3,380 k-points): 28 s on 16 vCPUs (AMD EPYC).", "Our DFT code, r²SCAN single point with electric field gradients (9 atoms, 1,600 k-points): 44 s on 4 vCPUs (AMD EPYC).", "Our DFT code, r²SCAN single point (9 atoms, 768 k-points): 31 s on 4 vCPUs (AMD EPYC).", "Together these used 12 vCPU-minutes."]}}